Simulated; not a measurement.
{"material": "amorphous In₇₈Ga₂₂ oxide", "nominal_atomic_percent": {"Ga": 8.8, "In": 31.2, "O": 60.0}, "how_its_cells_were_made": "The learned potential PET-MAD-S 1.6 cooled 6 melts of about 100 atoms (starting temperature 3300 to 4200 K) at 72 to 680 K/ps, with its pressure corrected to DFT's, to 45% of their starting temperature, and then to 300 K in a few ps. VASP, in r²SCAN+rVV10 without spin, then relaxed each glass's atoms and volume at 0 K. Springs kept the hot anions from pairing. So fast a quench leaves more disorder than a real glass has, and the composition may really crystallise or unmix.", "cell": "Number 1 of 6. One cell's values scatter about the glass's.", "atoms_in_the_cell": {"Ga": 9, "In": 31, "O": 60}, "structure": {"method": "A learned potential's quench, last relaxed in r²SCAN+rVV10 by our DFT code.", "cubic_cell_side_angstrom": 11.027, "positions_angstrom": {"Ga": [[8.62, 0.88, 4.28], [1.88, 10.26, 1.57], [7.02, 0.31, 10.88], [4.03, 6.72, 4.59], [10.04, 0.87, 1.28], [8.8, 4.73, 8.45], [5.67, 5.58, 2.39], [9.12, 3.43, 5.63], [10.66, 6.44, 2.02]], "In": [[5.51, 1.12, 5.66], [8.19, 8.3, 0.9], [6.54, 3.15, 9.05], [10.81, 3.51, 3.15], [4.82, 10.04, 1.26], [6.07, 2.56, 2.63], [0.45, 9.19, 7.1], [3.0, 6.65, 7.32], [0.9, 4.18, 7.46], [3.92, 2.09, 0.25], [1.64, 1.02, 9.27], [2.54, 6.52, 1.72], [0.35, 3.88, 0.02], [3.69, 2.71, 7.65], [10.72, 6.73, 9.62], [8.48, 6.54, 4.17], [6.14, 4.7, 6.04], [10.29, 10.18, 9.92], [3.72, 5.32, 10.09], [2.47, 8.35, 9.94], [8.03, 9.3, 6.46], [10.49, 9.48, 3.63], [0.78, 1.55, 5.59], [5.49, 10.59, 8.32], [3.19, 3.5, 3.88], [3.05, 10.01, 4.88], [6.84, 7.08, 8.79], [0.96, 6.71, 4.64], [7.96, 5.11, 0.59], [6.37, 9.0, 3.8], [8.88, 1.06, 7.83]], "O": [[9.94, 0.39, 3.03], [6.69, 5.13, 8.12], [10.16, 2.68, 1.23], [3.19, 0.22, 0.75], [0.4, 10.85, 0.65], [4.65, 6.1, 6.17], [6.59, 8.82, 7.88], [7.46, 6.26, 2.37], [1.97, 2.7, 10.5], [9.01, 6.55, 8.36], [0.99, 7.53, 2.65], [10.48, 1.11, 9.21], [7.2, 7.74, 5.24], [1.38, 9.99, 9.15], [2.76, 5.6, 3.77], [2.8, 7.94, 5.38], [8.11, 5.0, 5.52], [6.4, 4.09, 1.36], [8.73, 10.86, 0.34], [8.24, 3.88, 10.01], [4.07, 7.23, 9.07], [5.88, 1.16, 0.99], [7.12, 0.23, 6.83], [8.32, 10.02, 4.48], [4.29, 5.74, 1.04], [2.92, 4.63, 8.22], [1.46, 5.73, 6.3], [6.73, 9.38, 1.82], [4.02, 2.69, 2.22], [4.49, 10.49, 6.4], [7.17, 1.16, 9.25], [10.3, 5.59, 3.69], [1.42, 10.66, 6.05], [6.78, 1.3, 4.07], [4.72, 3.49, 9.92], [5.07, 7.24, 3.23], [1.39, 2.38, 3.77], [10.65, 8.25, 5.34], [4.63, 10.14, 3.48], [9.96, 5.73, 0.47], [5.8, 10.01, 10.34], [10.94, 3.6, 5.7], [8.65, 3.17, 7.43], [5.74, 2.84, 7.05], [10.77, 4.61, 9.1], [7.15, 6.9, 10.78], [3.67, 2.25, 5.5], [9.94, 8.33, 10.69], [0.98, 4.8, 1.81], [1.51, 10.13, 3.33], [8.93, 2.81, 3.88], [9.7, 1.14, 5.84], [9.59, 9.82, 7.82], [1.59, 2.2, 7.48], [1.18, 7.59, 8.27], [9.46, 7.95, 2.56], [1.79, 6.37, 10.66], [5.42, 4.38, 3.96], [2.92, 8.7, 0.94], [3.87, 1.03, 8.94]]}}, "density": {"method": "The volume that VASP's r²SCAN+rVV10 gave after the learned potential's quench.", "known_error": "It was 4% from the measured density (root mean square) in 45 oxide glasses and dense films.", "g_per_cm3": 6.37}, "thermal_conductivity": {"method": "Calculated by the harmonic theory of Allen and Feldman, in r²SCAN+rVV10 without spin, by our plane-wave PAW DFT code. That relaxed the cell's atoms again at its volume, to 0.003 eV/Å, and found its force constants by perturbation theory, at 500 eV and Γ. They were interpolated to 4×4×4 wavevectors, with the long-ranged forces of the Born charges. A mode's diffusivity sums its couplings to the others by the heat flux, and we gave that sum's delta function a Gaussian's standard deviation of 1 meV, which is four spacings of the lower half of the modes. The modes have Bose–Einstein statistics, and the structure is frozen at every temperature. Anharmonicity, the long free paths of sound waves, any electrons' heat and a film's interfaces are left out.", "known_error": "It usually reads low, and it failed its check on films. For about 55 bulk oxide glasses at room temperature, it gave a median 0.8 of the measured value, and 0.65 to 1.1 for eight in ten. About a quarter of those were measured as diffusivities, which we multiplied by our own heat capacities. For 19 oxide and nitride films the median was 0.8 too, but that range was 0.5 to 1.6, and it predicted the changes between one laboratory's films no better than assuming none. In–Zn and In–Ga–Zn oxides read 0.45 to 0.75, and no oxide of Hf or Zr could be checked. Other temperatures are nearly unchecked, and the cold values can be much lower still, as Si₃N₄'s was at 100 K.", "at_300_k_w_per_m_k": 0.73, "along_x_y_and_z_at_300_k_w_per_m_k": [0.73, 0.689, 0.771], "by_temperature_w_per_m_k": {"100 K": 0.42, "150 K": 0.545, "200 K": 0.63, "250 K": 0.689, "300 K": 0.73, "400 K": 0.78, "500 K": 0.806, "600 K": 0.822}}, "dielectric_response": {"method": "Perturbation theory in r²SCAN+rVV10 by our DFT code, on a shifted 2×2×2 mesh, with the ions' part from the harmonic modes at Γ. One soft mode can dominate that part in a cell.", "known_error": "These weren't themselves checked against measurements. In 356 oxide cells both constants were a median 2% above those of a method in VASP, whose static constant erred by about 25% against measured oxides. That one was 1.6 to 1.8 times too high for five of nine films with much La or Zr, and only 0.4 to 0.6 of the four highest measured constants, those of Nb₂O₅, SrTa₂O₆, LaLuO₃ and a bismuth borate.", "electronic_dielectric_constant": 4.3, "static_dielectric_constant": 16.6, "mean_born_charges_e": {"Ga": 2.88, "In": 3.22, "O": -2.1}}, "notes_on_the_results": {"remarks": ["2 of the 6 melts showed Bragg peaks at first, and ended amorphous only when cooled again, faster."]}, "run_times": ["r²SCAN+rVV10 relaxation, perturbation theory with a field and Allen–Feldman sums in our DFT code (100 atoms): 689 s on 16 vCPUs (AMD EPYC)."]}